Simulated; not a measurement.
{"formula": "TlCaPuBr6", "space_group": "P-31c", "property": "magnetic ordering temperature, exchange couplings and magnons", "method": {"name": "r²SCAN+U (U = 1 eV on Pu) fit to collinear orders' energies, with a classical Monte Carlo", "program": "The DFT code and UppASD 6.0.2", "known_error": "Our tests had too few crystals with such spins to give its error."}, "notes": ["These values belong to the calculated collinear order, which may well not be the real one, and another order would have others.", "The couplings are from the energies of collinear orders, with the relaxed crystal held. 9 runs were made, in cells of up to 36 atoms. The k-meshes have 9 to 18 points. The order's distortion, which is averaged out of the structure, is left out of these runs too. It lowers the calculated order, so the model can understate that order's stability and its ordering temperature.", "The remaining notes are on the crystal's structure and ground state.", "With spin–orbit coupling a gap in r²SCAN+U is usually too narrow, so it needn't be nearer the real one than the gap without.", "r²SCAN+U can choose the wrong magnetic order, or give one to a crystal that really has none."], "caution": "Some of these results are doubtful; see the notes after them.", "values": {"curie_temperature_K": null}, "structure": {"cell": {"a": 7.523, "c": 14.034}, "sites": [["Tl", "2b", 0, 0, 0], ["Ca", "2c", "1/3", "2/3", 0.25], ["Pu", "2d", "2/3", "1/3", 0.25], ["Br", "12i", 0.0007, 0.3674, 0.6336]], "relaxed_in": "r²SCAN+U (U = 1 eV on Pu)", "starting_structure": "a calculated one from the Alexandria database"}, "ground_state": {"method": "r²SCAN+U", "program": "dft", "energy_above_hull_meV_per_atom": 17, "magnetic_order": "ferromagnetic", "kind_of_order_is_decided_in_this_method": false}, "notes_on_the_results": {"notes": ["The fit is too poor for any of the figures below to be given as a value. Such a misfit comes from couplings of more than two spins, from orbitals that are filled differently in different orders, or from longer couplings than could be fitted.", "They are fitted to E = −Σ J e·e over pairs of unit vectors, so a positive J favours parallel spins. There are 2 couplings, out to 8.3 Å, which take in those of longer bonds. The fit misses the energies by 0.01 meV per spin, where those energies span 0.06 meV per spin. The spins are Pu 5.0 μB, by the orders' net moments. Spin–orbit coupling is left out, and the functional describes the f moments of Pu badly, so what follows may be far from the truth.", "No coupling reaches 0.01 meV, so its spins are as good as free, and there are no values.", "The remaining notes are on the crystal's structure and ground state.", "The ground state's moments on plutonium are the spins alone, without the orbital moments that spin–orbit coupling brings. The real moments on plutonium, and their order, may be quite different, or they may vanish.", "The magnetic order is undecided, since the lowest states are too close to rank with confidence. The spins lie 7.5 Å or more apart and hardly couple, so they would be paramagnetic at all but the lowest temperatures.", "An order of the f orbitals strains the crystal by up to 0.3% and shifts atoms by up to 0.02 Å, which is averaged out in the structure that is given."]}, "run_times": {"this_property": ["r²SCAN+U single point, 2 runs (18 atoms, 18 k-points, spin-polarised): 3.0 to 4.0 min each on 4 vCPUs (Intel Xeon).", "r²SCAN+U single point, 7 runs (36 atoms, spin-polarised): from 36 s (9 k-points) to 5.2 min (12 k-points) on 16 vCPUs, summing to 13 min.", "Together these used 4.0 vCPU-hours."]}}